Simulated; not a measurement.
{"material": "amorphous HfAl₂O₅", "defect": "interstitial Cu", "method": "These results are calculated by density functional theory, in the hybrid HSE06 unless a key names another functional. The film is modelled by 6 periodic cells, with no surface, which were chosen from 8 for a low energy and a wide gap. First the learned potential PET-MAD-S 1.6 quenched them from the melt at about 70 K/ps, with springs to keep hot anions from pairing. r²SCAN then aged each by keeping whichever of over 100 local disturbances lowered it, and r²SCAN+rVV10 relaxed it to zero stress. Plain r²SCAN then relaxed its atoms once more. Each site is a random hollow of a cell. The film only relaxes about the defect, and isn't melted or annealed with it, so an impurity that was there during growth may be bonded otherwise. The search can move the defect by a bond or more, and to another place at each charge. Our plane-wave PAW DFT code relaxed each charge at fixed volume and spin, first in r²SCAN (500 eV) from distorted starts and from the neighbouring charges' structures, and then in HSE06 (450 eV) from the best of those, at the k-point (¼, ¼, ¼), with Γ too for the band edges. Spin–orbit coupling and zero-point motion are left out. Charged cells have Kumagai and Oba's correction, and vertical levels that of Gake et al., both in our own code, with the film's dielectric constants from perturbation theory in r²SCAN, at Γ in one to three of its cells.", "known_error": "In our tests, mostly on vacancies, H and main-group guests in oxides and nitrides, a site's thermodynamic level in HSE06 moved by 0.05 eV in VASP at the same structures (root mean square), by 0.2 in a cell four times as large, and by 0.2 with 60% more starts, which moved a mean of six sites by 0.1. Most hardly moved, and a few by 1 eV or more. Those starts moved HSE06's vertical levels by 0.4 eV, and formation energies in both HSE06 and r²SCAN by 0.2, apart from two sites in Si₃N₄. Where we compared them, HSE06's gaps of such cells lay from about 1.5 eV under measured ones (SiO₂ and AlN) to about 1 over (Nb₂O₅), so whether a level near an edge is in a real film's gap isn't settled.", "check_against_measurements": "In HSE06, eleven vertical levels in amorphous oxides were 0.9 eV from measured absorption, photoemission and detrapping energies (root mean square), which misses our bar of 0.6, though an absorption also has the attraction that these leave out. The error in a change was 1.2 eV, against 2.1 for predicting none. HSE06's thermodynamic levels in two silicate glasses failed against redox potentials in melts: under 80% of pairs were in order, and changes were worse than predicting none. A melt compensates each charge and these cells don't, and the errors follow the defect's charge, by about 1 eV for each unit.", "definitions": "A level is the Fermi level at which two relaxed charges are equal in energy, whatever barrier lies between them. A vertical level keeps the atoms of its first charge, and has no attraction between electron and hole. Each method's edges are its own highest filled and lowest empty levels of the same cell with nothing added. They can be tail states, and they and the film's own traps can lie on the miscoordinated atoms that a fast quench leaves. U is the level at which a charge gains an electron less that at which it loses one. It is given only at sites where every carrier is on or beside the defect, and the spin on the Cu changes in both steps with no bond between anions made or broken, so its mean needn't be the difference of the mean levels. A carrier counts as spread if under about half of it lies in a sphere of 15 atoms' volume. So small a cell can't hold a shallow, hydrogen-like state. A state with no unpaired electron is spin-restricted. Each method has its own state of each charge, which is the lowest that it found, except that one with a spread carrier has to be 0.7 eV lower to count, and one with a carrier trapped elsewhere 0.5 eV. Charges that weren't tried can be lower, as the film itself can trap further carriers. A bond is any contact within 0.45 Å of the covalent radii's sum that no third atom bridges at over 80°. Formation energies have the Fermi level at the method's own valence edge, and exchange atoms with fcc Cu. They leave out what the glass itself gained, where undoing the defect shows a gain. If the Cu held all the change, its formal valence would be the charge. An atom's spin or share is that in its Voronoi cell.", "charges_tried": ["+3", "+2", "+1", "0", "−1"], "site": "4 of 6", "place_angstrom": [10.37, 4.47, 5.77], "the_host_cells_atoms_by_number_of_bonds_in_r2scan": {"Al": {"4": 11, "5": 14, "6": 3}, "Hf": {"5": 1, "6": 5, "7": 7, "8": 1}, "O": {"3": 56, "4": 14}}, "structure_before_relaxing_made_from_the_r2scan_host": {"lattice_angstrom": [[10.934, -0.14, -0.253], [-0.141, 10.723, 0.307], [-0.256, 0.307, 10.741]], "positions_angstrom": {"Al1": [0.9, 2.64, 5.91], "Al2": [6.84, 1.38, 4.79], "Al3": [3.0, 7.56, 7.32], "Al4": [10.13, 5.94, 3.9], "Al5": [8.46, 6.09, 8.1], "Al6": [3.9, 10.09, 0.85], "Al7": [1.89, 6.0, 2.63], "Al8": [7.35, 5.9, 5.12], "Al9": [3.39, 3.3, 1.44], "Al10": [8.33, 7.01, 1.86], "Al11": [2.04, 9.38, 3.43], "Al12": [5.08, 3.22, 9.23], "Al13": [4.95, 5.26, 10.71], "Al14": [5.94, 6.22, 2.27], "Al15": [8.97, 0.22, 1.01], "Al16": [9.82, 8.04, 5.86], "Al17": [10.55, 1.04, 7.69], "Al18": [1.89, 9.73, 9.58], "Al19": [10.2, 8.96, 8.16], "Al20": [4.28, 7.53, 0.59], "Al21": [4.8, 0.83, 2.6], "Al22": [3.01, 4.69, 5.43], "Al23": [5.06, 3.91, 3.64], "Al24": [5.84, 6.25, 7.98], "Al25": [6.7, 0.94, -0.03], "Al26": [0.56, 5.75, 6.93], "Al27": [4.24, 2.04, 6.36], "Al28": [8.37, 3.32, 3.87], "Hf29": [4.0, 7.22, 4.4], "Hf30": [5.2, 9.39, 6.72], "Hf31": [0.33, 3.38, 2.32], "Hf32": [2.12, 2.41, 9.11], "Hf33": [7.44, 0.82, 7.65], "Hf34": [1.56, 6.05, 10.22], "Hf35": [10.25, 0.5, 3.95], "Hf36": [8.27, 3.82, 0.59], "Hf37": [10.69, 8.16, 0.79], "Hf38": [6.69, 8.68, 10.14], "Hf39": [0.94, 0.61, 0.81], "Hf40": [10.09, 3.58, 8.93], "Hf41": [7.44, 9.19, 4.22], "Hf42": [1.86, 10.45, 6.56], "O43": [3.47, 10.21, 2.67], "O44": [1.66, 6.58, 8.1], "O45": [9.22, 10.41, 8.23], "O46": [0.13, 1.85, 9.86], "O47": [1.21, 11.11, 8.51], "O48": [4.93, 4.64, 1.82], "O49": [6.63, 3.05, 3.89], "O50": [6.11, 0.31, 3.58], "O51": [8.25, 7.4, 5.01], "O52": [1.39, 4.44, 6.02], "O53": [7.1, 5.65, 6.84], "O54": [1.16, 10.37, 4.58], "O55": [1.91, 2.19, 1.54], "O56": [6.97, 10.4, 6.09], "O57": [7.01, 7.81, 2.64], "O58": [2.44, 1.8, 5.98], "O59": [3.19, 5.27, 3.77], "O60": [5.22, 0.73, 0.87], "O61": [6.11, 3.84, 10.69], "O62": [9.22, 3.45, 2.39], "O63": [10.06, 10.07, 0.39], "O64": [6.19, 1.78, 9.06], "O65": [8.75, 7.68, 0.3], "O66": [9.27, 7.61, 7.56], "O67": [0.29, 8.8, 9.83], "O68": [1.02, 6.71, 1.07], "O69": [3.43, 6.35, 10.47], "O70": [-0.01, 1.0, 6.14], "O71": [8.74, 4.92, 4.53], "O72": [2.76, 9.15, 8.17], "O73": [6.19, 1.91, 6.39], "O74": [0.29, 9.06, 6.97], "O75": [4.41, 7.23, 2.35], "O76": [7.53, 10.19, 0.2], "O77": [0.53, 2.8, 7.7], "O78": [6.3, 9.81, 8.47], "O79": [2.5, 0.6, 10.35], "O80": [4.18, 0.24, 6.24], "O81": [8.42, 4.79, 9.39], "O82": [3.49, 6.19, 6.14], "O83": [5.21, 9.02, 0.2], "O84": [3.61, 3.36, 10.44], "O85": [7.11, 7.07, 8.9], "O86": [5.04, 4.98, 8.83], "O87": [10.49, 1.15, 1.88], "O88": [10.36, 3.62, 0.23], "O89": [-0.1, 6.77, 5.61], "O90": [3.15, 8.67, 5.77], "O91": [0.32, 2.59, 4.22], "O92": [8.98, 2.14, 7.96], "O93": [8.61, 1.71, 4.59], "O94": [10.08, 5.15, 7.61], "O95": [7.62, 5.42, 1.79], "O96": [0.99, 9.52, 2.05], "O97": [8.11, 1.76, 0.65], "O98": [5.64, 8.34, 5.02], "O99": [4.2, 2.47, 2.83], "O100": [4.32, 3.54, 5.32], "O101": [2.15, 4.62, 1.44], "O102": [9.31, 9.54, 5.07], "O103": [4.77, 7.62, 7.74], "O104": [9.88, 7.18, 2.62], "O105": [5.92, 6.62, 0.36], "O106": [5.86, 5.68, 4.08], "O107": [2.15, 7.62, 3.52], "O108": [1.23, 4.25, 9.55], "O109": [3.85, 2.57, 8.04], "O110": [8.52, 10.3, 2.91], "O111": [0.46, 5.19, 3.32], "O112": [2.63, 8.92, 11.02], "Cu113": [10.37, 4.47, 5.77]}}, "gap_in_hse06_ev": 5.54, "gap_in_r2scan_ev": 4.41, "levels": [{"charges": "+3/+2", "above_valence_edge_in_hse06_ev": 0.28, "below_conduction_edge_in_hse06_ev": 5.25, "above_valence_edge_in_r2scan_ev": -0.59, "notes_on_hse06": ["Here a carrier lies mainly on the film's atoms beyond the defect's first neighbours at charge +3, in a trap that the film has anyway or that the defect made."]}, {"charges": "+2/+1", "above_valence_edge_in_hse06_ev": 1.58, "below_conduction_edge_in_hse06_ev": 3.96, "above_valence_edge_in_r2scan_ev": 0.78}, {"charges": "+1/0", "above_valence_edge_in_hse06_ev": 4.65, "below_conduction_edge_in_hse06_ev": 0.89, "above_valence_edge_in_r2scan_ev": 3.78, "notes_on_hse06": ["Here a carrier lies mainly on the film's atoms beyond the defect's first neighbours at charge 0, in a trap that the film has anyway or that the defect made."]}, {"charges": "0/−1", "above_valence_edge_in_hse06_ev": 5.0, "below_conduction_edge_in_hse06_ev": 0.54, "above_valence_edge_in_r2scan_ev": 4.0, "notes_on_hse06": ["Here a carrier lies mainly on the film's atoms beyond the defect's first neighbours at charge 0, in a trap that the film has anyway or that the defect made."]}], "vertical_levels": [{"from_charge": "+2", "to_charge": "+1", "above_valence_edge_in_hse06_ev": 3.47, "below_conduction_edge_in_hse06_ev": 2.06}, {"from_charge": "+1", "to_charge": "+2", "above_valence_edge_in_hse06_ev": -0.13, "below_conduction_edge_in_hse06_ev": 5.67, "notes_on_hse06": ["Here it lies within the valence band."]}, {"from_charge": "−1", "to_charge": "0", "above_valence_edge_in_hse06_ev": 3.05, "below_conduction_edge_in_hse06_ev": 2.49}], "states_in_hse06": [{"charge": "+3", "unpaired_electrons": 2, "carriers": "some trapped elsewhere in the film", "lowest_of_the_charges_tried_at_fermi_levels": "below 0.28 eV", "formation_energy_in_r2scan_ev": -1.25, "correction_included_in_hse06_ev": 1.7, "bonds_of_the_added_Cu": "O at 1.91, O at 2.00, O at 2.01, O at 2.12 Å", "atoms_with_most_spin": [{"atom": "Cu113", "spin": 0.73}, {"atom": "O48", "spin": 0.64, "from_the_added_atom_angstrom": 5.8, "bonds": "Al at 1.92, Al at 2.01, Al at 2.17, Al at 2.21 Å"}, {"atom": "O61", "spin": 0.3, "from_the_added_atom_angstrom": 3.6, "bonds": "Al at 1.80, Al at 2.04, Hf at 2.08 Å"}], "other_minima": [{"uncorrected_energy_over_this_in_hse06_ev": 0.58, "unpaired_electrons": 0, "carriers": "on or beside the defect"}], "unpaired_electrons_tried_in_either_method": [0, 2], "starts": {"HSE06": 2, "r²SCAN": 18}, "largest_force_ev_per_angstrom": 0.031, "relaxed_positions_of_atoms_that_moved_over_0.15_angstrom": {"Al12": [4.93, 3.17, 9.29], "Al13": [4.97, 5.4, 10.59], "Al27": [3.98, 2.09, 6.37], "Hf33": [7.47, 0.6, 7.8], "O53": [7.11, 5.46, 6.83], "O56": [6.92, 10.47, 6.21], "O61": [5.98, 3.94, 10.86], "O73": [6.65, 2.13, 6.56], "O76": [7.6, 10.27, -0.03], "O78": [6.19, 9.69, 8.49], "O80": [4.29, 0.39, 6.22], "O81": [8.2, 4.53, 9.15], "O82": [3.35, 6.23, 6.06], "O83": [5.29, 9.04, 0.33], "O88": [10.3, 3.83, 0.19], "Cu113": [7.49, 3.51, 7.58]}}, {"charge": "+2", "unpaired_electrons": 1, "carriers": "on or beside the defect", "lowest_of_the_charges_tried_at_fermi_levels": "above 0.28 eV and below 1.58 eV", "formation_energy_in_r2scan_ev": -1.84, "correction_included_in_hse06_ev": 0.94, "bonds_of_the_added_Cu": "O at 1.91, O at 2.00, O at 2.00, O at 2.11 Å", "atoms_with_most_spin": [{"atom": "Cu113", "spin": 0.72}], "unpaired_electrons_tried_in_either_method": [1], "starts": {"HSE06": 1, "r²SCAN": 12}, "largest_force_ev_per_angstrom": 0.011, "relaxed_positions_of_atoms_that_moved_over_0.15_angstrom": {"Al27": [4.0, 2.11, 6.36], "Hf33": [7.48, 0.62, 7.76], "O53": [7.11, 5.48, 6.84], "O73": [6.68, 2.16, 6.52], "O76": [7.58, 10.23, 0.03], "O80": [4.32, 0.4, 6.23], "O81": [8.25, 4.54, 9.11], "O88": [10.31, 3.83, 0.16], "Cu113": [7.53, 3.53, 7.54]}}, {"charge": "+1", "unpaired_electrons": 0, "carriers": "on or beside the defect", "lowest_of_the_charges_tried_at_fermi_levels": "above 1.58 eV and below 4.65 eV", "formation_energy_in_r2scan_ev": -1.05, "correction_included_in_hse06_ev": 0.35, "bonds_of_the_added_Cu": "O at 1.85, O at 1.89 Å", "unpaired_electrons_tried_in_either_method": [0, 2], "starts": {"HSE06": 1, "r²SCAN": 14}, "largest_force_ev_per_angstrom": 0.012, "relaxed_positions_of_atoms_that_moved_over_0.15_angstrom": {"Cu113": [6.71, 3.76, 6.7]}}, {"charge": "0", "unpaired_electrons": 1, "carriers": "some trapped elsewhere in the film", "lowest_of_the_charges_tried_at_fermi_levels": "above 4.65 eV and below 5.00 eV", "formation_energy_in_r2scan_ev": 2.72, "bonds_of_the_added_Cu": "O at 1.85, O at 1.88 Å", "atoms_with_most_spin": [{"atom": "Hf34", "spin": 0.33, "from_the_added_atom_angstrom": 6.7, "bonds": "O at 1.96, O at 1.97, O at 2.04, O at 2.26, O at 2.29 Å"}, {"atom": "Hf37", "spin": 0.15, "from_the_added_atom_angstrom": 7.6, "bonds": "O at 2.03, O at 2.05, O at 2.08, O at 2.08, O at 2.09, O at 2.28 Å"}], "other_minima": [{"uncorrected_energy_over_this_in_hse06_ev": 0.69, "unpaired_electrons": 1, "carriers": "on or beside the defect"}], "unpaired_electrons_tried_in_either_method": [1], "starts": {"HSE06": 3, "r²SCAN": 19}, "largest_force_ev_per_angstrom": 0.013, "relaxed_positions_of_atoms_that_moved_over_0.15_angstrom": {"Al5": [8.58, 6.12, 8.2], "Hf37": [10.73, 8.05, 0.69], "O67": [0.35, 9.01, 9.83], "O68": [1.24, 6.79, 1.2], "Cu113": [6.73, 3.76, 6.71]}}, {"charge": "−1", "unpaired_electrons": 0, "carriers": "on or beside the defect", "lowest_of_the_charges_tried_at_fermi_levels": "above 5.00 eV", "formation_energy_in_r2scan_ev": 6.72, "correction_included_in_hse06_ev": -0.06, "bonds_of_the_added_Cu": "O at 2.03, Al at 2.34 Å", "unpaired_electrons_tried_in_either_method": [0], "starts": {"HSE06": 1, "r²SCAN": 19}, "largest_force_ev_per_angstrom": 0.018, "relaxed_positions_of_atoms_that_moved_over_0.15_angstrom": {"Al28": [8.48, 3.37, 4.09], "O51": [8.12, 7.54, 5.19], "O71": [8.59, 5.24, 4.17], "O92": [8.97, 2.12, 8.12], "O93": [8.55, 1.44, 4.23], "O110": [8.59, 10.08, 2.77], "Cu113": [8.87, 3.16, 6.39]}}]}